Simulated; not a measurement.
{"formula": "Y3Mg3IrCuAu", "space_group": "P-6", "property": "relaxed structure and formation energy", "method": {"name": "r²SCAN", "program": "dft", "known_error": "On alloys and other crystals with few anions or none in our tests, it missed measured formation enthalpies by 0.05 eV per atom and volumes by 1.5% on average. Its competing phases and elements may have used one too. Put on one zero, their energies agreed within 0.13 meV per atom in nine of ten, but about one magnetic run in fifty ended in another state."}, "notes": ["A learned potential took the relaxation's first steps, and DFT finished it. No distortion of lower symmetry was looked for, except any that an order of spins or orbitals brings, so the crystal may be unstable against one.", "The values with spin–orbit coupling rest on a further run, with no atom moved. All the others leave it out.", "The hull is built from a list of measured and predicted phases of these elements, in the same method. Most of those were relaxed by a learned potential and then loosely by DFT, which in a few left the potential's cell as it was.", "In our tests the cohesive energies of 22 transition metals missed by 0.4 eV per atom on average, and a compound carries its elements' errors in proportion.", "The states at the Fermi level are averaged over about 0.1 eV.", "Our list of phases has no other structure of this formula, so none was compared."], "values": {"formation_energy_eV_per_atom": -0.569, "energy_above_hull_meV_per_atom": 0, "cohesive_energy_eV_per_atom": 4.12, "band_gap_eV": 0.0, "states_at_fermi_level_per_eV_per_atom": 0.87, "unenhanced_sommerfeld_coefficient_mJ_per_K2_per_mol_of_atoms": 2.05, "density_g_per_cm3": 6.8, "volume_Å3_per_atom": 21.5, "magnetic_order": "none", "formation_energy_with_spin_orbit_eV_per_atom": -0.574, "band_gap_with_spin_orbit_eV": 0.0, "states_at_fermi_level_with_spin_orbit_per_eV_per_atom": 0.81, "dimensions_of_bonding": 3, "is_polar": false, "nearest_neighbours_Å": {"Mg–Cu": 2.69, "Mg–Au": 2.9, "Mg–Ir": 2.91, "Y–Ir": 2.91}, "neighbours": {"Y": "2 Ir at 2.91 Å, 2 Au at 3.10 Å, 1 Cu at 3.12 Å and 6 Mg (2 at 3.25, 2 at 3.30 and 2 at 3.42 Å)", "Mg": "2 Cu at 2.69 Å, 1 Au at 2.90 Å, 1 Ir at 2.91 Å, 2 Mg at 3.17 Å and 6 Y (2 at 3.25, 2 at 3.30 and 2 at 3.42 Å)", "Ir": "3 Mg at 2.91 Å and 6 Y at 2.91 Å", "Cu": "6 Mg at 2.69 Å and 3 Y at 3.12 Å", "Au": "3 Mg at 2.90 Å and 6 Y at 3.10 Å"}, "shortest_distances_of_other_pairs_Å": {"Y–Y": 3.71, "Ir–Ir": 3.95, "Cu–Cu": 3.95, "Au–Au": 3.95}, "lowest_mixture_of_other_formulas": [{"formula": "Y3Mg3CuAu2", "space_group": "P-62m", "share_of_atoms": 0.5, "formation_energy_eV_per_atom": -0.569, "structure_is_from": "OQMD"}, {"formula": "Y3Mg3Ir2Cu", "space_group": "P-62m", "share_of_atoms": 0.5, "formation_energy_eV_per_atom": -0.544, "structure_is_from": "OQMD"}], "energy_above_that_mixture_meV_per_atom": -12}, "structure": {"cell": {"a": 7.521, "c": 3.95}, "sites": [["Y", "3j", 0.3133, 0.0708, 0], ["Mg", "3k", 0.0899, 0.6665, 0.5], ["Ir", "1b", 0, 0, 0.5], ["Cu", "1c", "1/3", "2/3", 0], ["Au", "1f", "2/3", "1/3", 0.5]], "relaxed_in": "r²SCAN", "before_relaxation": {"source": "a calculated one from the Open Quantum Materials Database", "space_group": "P-6", "cell": {"a": 7.539, "c": 3.976}, "sites": [["Y", "3j", 0.3129, 0.0698, 0], ["Mg", "3k", 0.0892, 0.6681, 0.5], ["Ir", "1b", 0, 0, 0.5], ["Cu", "1c", "1/3", "2/3", 0], ["Au", "1f", "2/3", "1/3", 0.5]]}}, "notes_on_the_results": {"notes": ["The formation energy is relative to hcp Y (ferromagnetic in r²SCAN, unlike the real metal; the moments lower it by about 40 meV per atom), hcp Mg, fcc Ir, fcc Cu and fcc Au.", "No lower state came from starting with parallel or opposed spins."]}, "run_times": {"relaxation_and_ground_state": ["The learned potential PET-MAD, first guess at the structure, which DFT may not use (9 atoms): 13 s on 4 vCPUs (AMD EPYC).", "r²SCAN single point, 10 runs (9 atoms): from 12 s (225 k-points, light settings) to 41 s (225 k-points, spin-polarised, light settings) on 4 vCPUs (AMD EPYC), summing to 3.7 min.", "r²SCAN single point, 10 runs (spin-polarised, light settings): from 17 s (9 atoms, 225 k-points) to 81 s (18 atoms, 162 k-points) on 16 vCPUs (AMD EPYC), summing to 7.4 min.", "r²SCAN relaxation, 2 runs (9 atoms): 15 s (250 k-points, 7 steps) and 24 s (588 k-points, 5 steps) on 16 vCPUs (AMD EPYC).", "r²SCAN single point with band energies (9 atoms, 270 k-points, bands at 152 k-points): 15 s on 16 vCPUs (AMD EPYC).", "r²SCAN single point with density of states (9 atoms, 128 k-points, 1,024-point k-mesh for the density of states): 27 s on 4 vCPUs (AMD EPYC).", "r²SCAN+SOC single point with density of states (9 atoms, 128 k-points, 1,024-point k-mesh for the density of states): 29 s on 16 vCPUs (AMD EPYC).", "Together these used 2.6 vCPU-hours."]}}